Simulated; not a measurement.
{"formula": "YPd2Ge2", "space_group": "P4/nmm", "property": "plasma frequency and Fermi velocity", "method": {"name": "r²SCAN", "program": "The DFT code and BoltzTraP2 26.3.1", "known_error": "In our tests on 28 metals, its plasma frequencies missed the measured ones by 13% in the median and were mostly too high, most of all in the magnets Fe and FeSn, at 1.7 and 2.6 times the measured."}, "notes": ["BoltzTraP2 interpolated the bands from 1800 irreducible k-points. The sums over the Fermi surface are at 300 K, without spin–orbit coupling. The plasma frequency is Drude's, unscreened. All electrons are taken to have one mean free path λ, which isn't calculated. Correlations that make electrons heavier are left out."], "structure": {"origin_choice": 2, "cell": {"a": 4.223, "c": 10.267}, "sites": [["Y", "2c", 0.25, 0.25, 0.2486], ["Pd", "2a", 0.75, 0.25, 0], ["Pd", "2c", 0.25, 0.25, 0.6315], ["Ge", "2b", 0.75, 0.25, 0.5], ["Ge", "2c", 0.25, 0.25, 0.8672]], "relaxed_in": "r²SCAN", "starting_structure": "a calculated one from the Alexandria database"}, "values": {"plasma_frequency_eV": 5.05, "rms_fermi_velocity_1e5_m_per_s": 5.92, "resistivity_times_mean_free_path_1e-16_ohm_m2": 12.1, "lowest_plasma_frequency_eV": 3.93, "highest_plasma_frequency_eV": 5.52, "resistivity_times_mean_free_path_along_best_axis_1e-16_ohm_m2": 10.2, "resistivity_times_mean_free_path_along_worst_axis_1e-16_ohm_m2": 19.3}, "ground_state": {"method": "r²SCAN", "program": "dft", "energy_above_hull_meV_per_atom": 36, "magnetic_order": "none"}, "notes_on_the_results": {"notes": ["The plasma frequency is 5.52 eV in the ab plane and 3.93 along c, with a root mean square of 5.05. On their own k-mesh, these sums have 0.51 states per eV and atom at the Fermi level.", "The resistivity times λ is 10.2 × 10⁻¹⁶ Ω m² in the ab plane and 19.3 along c, with a harmonic mean of 12.1.", "The remaining notes are on the crystal's structure and ground state.", "The crystal lies 36 meV per atom above another structure of this formula, one built by analogy with a form of TbPd₂Ge₂, in space group I4/mmm."]}, "run_times": {"this_property": ["r²SCAN single point with band energies (10 atoms, 256 k-points, bands at 50 k-points): 17 s on 4 vCPUs (AMD EPYC).", "r²SCAN single point with band energies, 9 runs (10 atoms, 256 k-points): from 17 s (bands at 320 k-points) to 22 s (bands at 900 k-points) on 16 vCPUs, summing to 2.9 min.", "BoltzTraP2, band interpolation and Boltzmann transport, 5 runs (10 atoms, 7 bands): from 5 s (50 irreducible k-points) to 23 s (1,800 irreducible k-points) on 4 vCPUs (AMD EPYC), summing to 48 s.", "Together these used 50 vCPU-minutes."]}}